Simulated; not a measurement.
{"formula": "KLi2As", "space_group": "Pmmn", "property": "relaxed structure and formation energy", "method": {"name": "r²SCAN", "program": "dft", "known_error": "On compounds other than oxides and halides in our tests, it missed measured formation enthalpies by 0.06 eV per atom and volumes by 1.6% on average. Its competing phases and elements may have used one too. Put on one zero, their energies agreed within 0.13 meV per atom in nine of ten, but about one magnetic run in fifty ended in another state."}, "notes": ["A learned potential took the relaxation's first steps, and DFT finished it. No distortion of lower symmetry was looked for, except any that an order of spins or orbitals brings, so the crystal may be unstable against one.", "The hull is built from a list of measured and predicted phases of these elements, in the same method. Most of those were relaxed by a learned potential and then loosely by DFT, which in a few left the potential's cell as it was.", "The formation energy is relative to bcc K, bcc Li and black As (not its usual form).", "Our list of phases has no other structure of this formula, so none was compared.", "The gap in r²SCAN is typically 20 to 30% too narrow, by our tests."], "values": {"formation_energy_eV_per_atom": -0.718, "energy_above_hull_meV_per_atom": 0, "cohesive_energy_eV_per_atom": 2.44, "band_gap_eV": 1.2, "gap_is_direct": true, "least_direct_gap_eV": 1.2, "density_g_per_cm3": 2.28, "volume_Å3_per_atom": 23.26, "magnetic_order": "none", "dimensions_of_bonding": 3, "is_polar": false, "nearest_neighbours_Å": {"Li–As": 2.6, "K–Li": 3.38}, "neighbours": {"K": "8 Li (2 at 3.38, 2 at 3.41 and 4 at 3.57 Å), 4 As (2 at 3.53 and 2 at 3.66 Å) and 4 K at 4.20 Å [2 more As at 4.17 Å]", "Li": "3 As (1 at 2.60 and 2 at 2.61 Å), 3 Li (1 at 2.61 and 2 at 2.63 Å) and 4 K (1 at 3.38, 1 at 3.41 and 2 at 3.57 Å)", "As": "6 Li (2 at 2.60 and 4 at 2.61 Å) and 4 K (2 at 3.53 and 2 at 3.66 Å)"}, "lowest_mixture_of_other_formulas": [{"formula": "Li3As", "space_group": "P6_3/mmc", "share_of_atoms": 0.5, "formation_energy_eV_per_atom": -0.823, "structure_is_from": "the Materials Project"}, {"formula": "K2LiAs", "space_group": "Cmcm", "share_of_atoms": 0.5, "formation_energy_eV_per_atom": -0.593, "structure_is_from": "Alexandria"}], "energy_above_that_mixture_meV_per_atom": -11}, "structure": {"origin_choice": 2, "cell": {"a": 4.444, "b": 6.676, "c": 6.271}, "sites": [["K", "2a", 0.25, 0.25, 0.0989], ["Li", "4e", 0.25, 0.0546, 0.596], ["As", "2b", 0.25, 0.75, 0.3385]], "relaxed_in": "r²SCAN", "before_relaxation": {"source": "a calculated one from the Materials Project", "space_group": "Pmmn", "origin_choice": 2, "cell": {"a": 4.432, "b": 6.677, "c": 6.271}, "sites": [["K", "2a", 0.25, 0.25, 0.0992], ["Li", "4e", 0.25, 0.0568, 0.5955], ["As", "2b", 0.25, 0.75, 0.3411]]}}, "notes_on_the_results": {"notes": ["Through its 3 As, Li shares edges with 3 Li, and corners with 9 Li (Li–As–Li 103 to 162°). That count leaves out K.", "The relaxed crystal is itself among the listed phases, one from the Materials Project, and the Materials Project or the COD lists a sample in its space group.", "No moments survive from a start with parallel spins.", "The band gap is direct, at Γ."]}, "run_times": {"relaxation_and_ground_state": ["r²SCAN single point, 2 runs (8 atoms): 8 s (48 k-points, spin-polarised) and 10 s (192 k-points) on 4 vCPUs (AMD EPYC).", "r²SCAN relaxation (8 atoms, 48 k-points, 6 steps): 6 s on 4 vCPUs (AMD EPYC).", "r²SCAN single point with band energies, 2 runs (8 atoms, 48 k-points): 6 s (bands at 87 k-points) and 6 s (bands at 4 k-points) on 4 vCPUs (AMD EPYC).", "Together these used 2.4 vCPU-minutes."]}}